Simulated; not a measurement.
{"formula": "LaFeP2", "space_group": "P4/nmm", "property": "magnetic ordering temperature, exchange couplings and magnons", "method": {"name": "r²SCAN linear response, with a classical Monte Carlo", "program": "The DFT code and UppASD 6.0.2"}, "notes": ["The spins are turned slightly, with all the electrons free to relax, and the energy is mapped on E = −Σ J e·e over pairs of unit vectors, so a positive J favours parallel spins.", "The response is on a k-mesh of 405 points, with 172 empty bands and a smearing of 0.1 eV.", "The model leaves out anisotropy, which can hold a collinear order against a small gain.", "The Curie–Weiss temperature is much rougher than an ordering temperature, and can have the wrong sign where couplings compete.", "A coupling's neighbours are the number of such pairs that an atom of its first site has, on average.", "The remaining notes are on the crystal's structure and ground state.", "r²SCAN puts the magnetic metals Cr, Fe and Co too low in energy beside many of their compounds, so one that has been made can seem unstable, most of all where that element is among its competing phases.", "In square sheets of Fe in tetrahedra, r²SCAN gives moments that are too large, and often a gap. Real crystals with such sheets are mostly metals, with smaller moments or, as in FeSe and LiFeAs, no magnetic order.", "r²SCAN can give a metal moments that are too large, or that the real one lacks, and can choose the wrong order."], "caution": "Some of these results are doubtful; see the notes after them.", "values": {"neel_temperature_K": null, "mean_field_temperature_K": null, "curie_weiss_temperature_K": -708, "model_keeps_the_order": false, "magnon_bandwidth_meV": null, "mean_spins_with_what_they_induce_μB": {"Fe": 2.49}, "chief_couplings": [{"pair": "Fe–Fe", "distance_Å": 2.69, "neighbours": 2, "spins": "opposed", "J_meV": -57.3}, {"pair": "Fe–Fe", "distance_Å": 2.69, "neighbours": 2, "spins": "parallel", "J_meV": 39.8}, {"pair": "Fe–Fe", "distance_Å": 3.8, "neighbours": 4, "spins": "opposed", "J_meV": -32.6}, {"pair": "Fe–Fe", "distance_Å": 5.38, "neighbours": 2, "spins": "parallel", "J_meV": 7.8}, {"pair": "Fe–Fe", "distance_Å": 5.38, "neighbours": 2, "spins": "parallel", "J_meV": -4.3}, {"pair": "Fe–Fe", "distance_Å": 6.02, "neighbours": 4, "spins": "parallel", "J_meV": -3.1}, {"pair": "Fe–Fe", "distance_Å": 6.02, "neighbours": 4, "spins": "opposed", "J_meV": -0.3}, {"pair": "Fe–Fe", "distance_Å": 8.07, "neighbours": 2, "spins": "parallel", "J_meV": -2.4}, {"pair": "Fe–Fe", "distance_Å": 8.07, "neighbours": 2, "spins": "opposed", "J_meV": -1.8}, {"pair": "Fe–Fe", "distance_Å": 11.07, "neighbours": 8, "spins": "parallel", "J_meV": -0.16}]}, "structure": {"origin_choice": 2, "cell": {"a": 3.805, "c": 10.401}, "sites": [["La", "2c", 0.25, 0.25, 0.2733], ["Fe", "2a", 0.75, 0.25, 0], ["P", "2b", 0.75, 0.25, 0.5], ["P", "2c", 0.25, 0.25, 0.874]], "relaxed_in": "r²SCAN", "starting_structure": "a guess, made by putting other elements into a known structure and scaling its cell"}, "ground_state": {"method": "r²SCAN", "program": "dft", "energy_above_hull_meV_per_atom": 159, "magnetic_order": "antiferromagnetic"}, "notes_on_the_results": {"notes": ["With all its spins parallel, the crystal lies 4.5 meV per spin above this order in r²SCAN, which is far less than in the model. So its spins don't follow the model, and none of these values can be relied on.", "In this calculation it is a metal.", "All of one atom's couplings add up to: Fe +329 meV. In such a sum each counts as positive where it favours this order. The model fades them out between 7 and 14 Å, and each sum is of the faded ones, though the chief couplings are given whole. Pairs that the crystal's symmetry relates have different couplings in this order, which no Heisenberg model on a rigid lattice would give. One cause may be that the order strains the cell, so that the pairs' lengths differ from those listed by up to 0.08 Å. The couplings are therefore averaged for all but the magnons, and then add up to: Fe +146 meV. In the model, parallel spins lie 165 meV per spin above this order, with the structure held.", "Cooled in UppASD, the model ends in a spiral or canted state, 0.24 meV per spin below this order. That gain is 0.3% of the cooled state's energy. In that state the Fe–Fe pairs at 2.69 Å that are opposed in this order have a mean cosine of +0.99, and the Fe–Fe pairs at 2.69 Å that are parallel in this order have a mean cosine of −0.99.", "In a classical Monte Carlo (UppASD) the cooled state orders at 278 K, against 567 K in mean field. Since that state isn't the collinear order that was calculated, neither of its temperatures is given as a value. Couplings from small turns may not hold so far from the calculated order, so they suggest only that turning some spins would lower it. In one direction its order has next to no stiffness, since its layers or chains are hardly coupled or since couplings cancel, and a lone layer or chain of such spins never quite orders. So the Monte Carlo's figure is only an estimate: the temperature at which the order spreads across the finite sample that was simulated, or across one of its layers. Whether and where the real crystal orders would depend on its anisotropy and on quantum fluctuations, which are left out.", "The remaining notes are on the crystal's structure and ground state.", "The crystal's relaxation moved far from the starting structure.", "In its magnetic order, a distortion strains the crystal by up to 1.0%, which is averaged out in the structure that is given."]}, "run_times": {"this_property": ["r²SCAN single point (16 atoms, 48 k-points, spin-polarised, light settings): 12 s on 4 vCPUs (AMD EPYC).", "r²SCAN single point with exchange couplings (16 atoms, 405 k-points, spin-polarised): 48 min on 16 vCPUs (AMD EPYC).", "UppASD, classical Heisenberg Monte Carlo temperature scan with the model's ground state and spin waves (4 spins and 324 couplings per cell, supercells of some thousands of spins): 91 s on 16 vCPUs (AMD EPYC).", "Together these used 13 vCPU-hours."]}}